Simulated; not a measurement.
{"series": "the step X–H → bare X + H on a nearby anion (X is the site's own atom), at the dangling bonds in a stack of HfO₂ on GaN(0001)", "what_changes": "the site", "about": "These values are gathered from the members' own records, and the series may have further members that aren't given here. A pair of members is compared in the methods that have both. The methods disagree on it if two put it in opposite orders, each by more than any stated margin, and it's otherwise too close to tell if one is within that margin. Signs are counted likewise. A percentage is null where the mean size is within the margin. Agreement between methods doesn't show that they're right.", "quantities": [{"quantity": "the barrier from the start, in eV", "methods_and_checks": ["Plane-wave PAW DFT, with waves that fade out about a cutoff of 510 eV and end at 561, the one k-point (¼, ¼, ¼) and 0.01 eV of Gaussian smearing. A learned potential proposed each route, and r²SCAN and HSE06 each relaxed its ends and its elastic band, unless a member's note says otherwise. The other hybrids are single points on HSE06's path, and the other functionals on r²SCAN's. Each member has its own lowest route, so the partner atoms can differ, as well as what the series changes. A route has a start and an end. Each is this route's own local minimum, with the reactants or the products side by side, and their lowest form can lie well under it. Against 10 measured activation energies of H₂'s reaction with dangling bonds and of the H's loss, with zero-point terms, HSE06 was 0.35 eV off on average (16% of their size). That missed our marks, but beat predicting no change between like cases. The others' mean misses were: HISS 0.36 eV (17%), r²SCAN 0.39 eV (18%). At the Si and Ge of a channel, its barriers counted from H₂ in the gas were on average 0.33 eV too low (21%), and its energies to free an H atom 0.48 eV too high (18%). Some of the measured barriers count from H₂ dissolved in the oxide, which could move that first error by 0.1 eV (6%) either way. Those are all in Si, SiGe, SiC or SiO₂, and no other material's, passivant's or step's energy was checked."], "members": [{"member": "a dangling bond on Ga, backed by three N, at H165, 0.7 Å into the GaN from interface 1, the Ga face, (0001), of GaN under HfO₂", "note": "In r²SCAN another route's end, with the products placed otherwise, lies 0.35 eV under this one's, so the barrier from there is that much higher.", "HSE06": 2.19, "HISS": 2.53, "r²SCAN": 2.1, "RPBE": 1.73}, {"member": "a dangling bond on N, backed by three Ga, at H166, 1.2 Å into the GaN from interface 2, the N face, (000-1), of GaN under HfO₂", "HSE06": 2.04, "HISS": 2.28, "r²SCAN": 1.94, "RPBE": 1.66}], "agreement": {"margin": 0.05, "all methods": {"on_each_member's_sign": {"agree": 2, "disagree": 0}, "on_each_pair's_order": {"agree": 1, "disagree": 0}}, "HISS against HSE06": {"on_each_member's_sign": {"agree": 2, "disagree": 0}, "on_each_pair's_order": {"agree": 1, "disagree": 0}, "mean_difference": 0.29, "mean_absolute_difference_as_percent_of_the_mean_size": 13.7, "mean_absolute_difference_in_changes_between_members_as_percent_of_their_mean_size": 66.7}, "r²SCAN against HSE06": {"on_each_member's_sign": {"agree": 2, "disagree": 0}, "on_each_pair's_order": {"agree": 1, "disagree": 0}, "mean_difference": -0.095, "mean_absolute_difference_as_percent_of_the_mean_size": 4.5, "mean_absolute_difference_in_changes_between_members_as_percent_of_their_mean_size": 6.7}, "RPBE against HSE06": {"on_each_member's_sign": {"agree": 2, "disagree": 0}, "on_each_pair's_order": {"agree": 1, "disagree": 0}, "mean_difference": -0.42, "mean_absolute_difference_as_percent_of_the_mean_size": 19.9, "mean_absolute_difference_in_changes_between_members_as_percent_of_their_mean_size": 53.3}}}, {"quantity": "the reverse barrier, in eV", "methods_and_checks": ["Plane-wave PAW DFT, with waves that fade out about a cutoff of 510 eV and end at 561, the one k-point (¼, ¼, ¼) and 0.01 eV of Gaussian smearing. A learned potential proposed each route, and r²SCAN and HSE06 each relaxed its ends and its elastic band, unless a member's note says otherwise. The other hybrids are single points on HSE06's path, and the other functionals on r²SCAN's. Each member has its own lowest route, so the partner atoms can differ, as well as what the series changes. A route has a start and an end. Each is this route's own local minimum, with the reactants or the products side by side, and their lowest form can lie well under it. Against 10 measured activation energies of H₂'s reaction with dangling bonds and of the H's loss, with zero-point terms, HSE06 was 0.35 eV off on average (16% of their size). That missed our marks, but beat predicting no change between like cases. The others' mean misses were: HISS 0.36 eV (17%), r²SCAN 0.39 eV (18%). At the Si and Ge of a channel, its barriers counted from H₂ in the gas were on average 0.33 eV too low (21%), and its energies to free an H atom 0.48 eV too high (18%). Some of the measured barriers count from H₂ dissolved in the oxide, which could move that first error by 0.1 eV (6%) either way. Those are all in Si, SiGe, SiC or SiO₂, and no other material's, passivant's or step's energy was checked."], "members": [{"member": "a dangling bond on Ga, backed by three N, at H165, 0.7 Å into the GaN from interface 1, the Ga face, (0001), of GaN under HfO₂", "note": "In r²SCAN another route's end, with the products placed otherwise, lies 0.35 eV under this one's, so the barrier from there is that much higher.", "HSE06": 0.16, "HISS": 0.24, "r²SCAN": 0.08, "RPBE": 0.02}, {"member": "a dangling bond on N, backed by three Ga, at H166, 1.2 Å into the GaN from interface 2, the N face, (000-1), of GaN under HfO₂", "HSE06": 0.48, "HISS": 0.63, "r²SCAN": 0.43, "RPBE": 0.27}], "agreement": {"margin": 0.05, "all methods": {"on_each_member's_sign": {"agree": 1, "disagree": 0, "too_close_to_tell": 1}, "on_each_pair's_order": {"agree": 1, "disagree": 0}}, "HISS against HSE06": {"on_each_member's_sign": {"agree": 2, "disagree": 0}, "on_each_pair's_order": {"agree": 1, "disagree": 0}, "mean_difference": 0.115, "mean_absolute_difference_as_percent_of_the_mean_size": 35.9, "mean_absolute_difference_in_changes_between_members_as_percent_of_their_mean_size": 21.9}, "r²SCAN against HSE06": {"on_each_member's_sign": {"agree": 2, "disagree": 0}, "on_each_pair's_order": {"agree": 1, "disagree": 0}, "mean_difference": -0.065, "mean_absolute_difference_as_percent_of_the_mean_size": 20.3, "mean_absolute_difference_in_changes_between_members_as_percent_of_their_mean_size": 9.4}, "RPBE against HSE06": {"on_each_member's_sign": {"agree": 1, "disagree": 0, "too_close_to_tell": 1}, "on_each_pair's_order": {"agree": 1, "disagree": 0}, "mean_difference": -0.175, "mean_absolute_difference_as_percent_of_the_mean_size": 54.7, "mean_absolute_difference_in_changes_between_members_as_percent_of_their_mean_size": 21.9}}}, {"quantity": "the reaction energy, in eV", "methods_and_checks": ["Plane-wave PAW DFT, with waves that fade out about a cutoff of 510 eV and end at 561, the one k-point (¼, ¼, ¼) and 0.01 eV of Gaussian smearing. A learned potential proposed each route, and r²SCAN and HSE06 each relaxed its ends and its elastic band, unless a member's note says otherwise. The other hybrids are single points on HSE06's path, and the other functionals on r²SCAN's. Each member has its own lowest route, so the partner atoms can differ, as well as what the series changes. A route has a start and an end. Each is this route's own local minimum, with the reactants or the products side by side, and their lowest form can lie well under it. Against 10 measured activation energies of H₂'s reaction with dangling bonds and of the H's loss, with zero-point terms, HSE06 was 0.35 eV off on average (16% of their size). That missed our marks, but beat predicting no change between like cases. The others' mean misses were: HISS 0.36 eV (17%), r²SCAN 0.39 eV (18%). At the Si and Ge of a channel, its barriers counted from H₂ in the gas were on average 0.33 eV too low (21%), and its energies to free an H atom 0.48 eV too high (18%). Some of the measured barriers count from H₂ dissolved in the oxide, which could move that first error by 0.1 eV (6%) either way. Those are all in Si, SiGe, SiC or SiO₂, and no other material's, passivant's or step's energy was checked."], "members": [{"member": "a dangling bond on Ga, backed by three N, at H165, 0.7 Å into the GaN from interface 1, the Ga face, (0001), of GaN under HfO₂", "note": "In r²SCAN another route's end, with the products placed otherwise, lies 0.35 eV under this one's, so the barrier from there is that much higher.", "HSE06": 2.04, "HISS": 2.3, "r²SCAN": 2.02, "RPBE": 1.71}, {"member": "a dangling bond on N, backed by three Ga, at H166, 1.2 Å into the GaN from interface 2, the N face, (000-1), of GaN under HfO₂", "HSE06": 1.55, "HISS": 1.65, "r²SCAN": 1.51, "RPBE": 1.4}], "agreement": {"margin": 0.05, "all methods": {"on_each_member's_sign": {"agree": 2, "disagree": 0}, "on_each_pair's_order": {"agree": 1, "disagree": 0}}, "HISS against HSE06": {"on_each_member's_sign": {"agree": 2, "disagree": 0}, "on_each_pair's_order": {"agree": 1, "disagree": 0}, "mean_difference": 0.18, "mean_absolute_difference_as_percent_of_the_mean_size": 10.0, "mean_absolute_difference_in_changes_between_members_as_percent_of_their_mean_size": 32.7}, "r²SCAN against HSE06": {"on_each_member's_sign": {"agree": 2, "disagree": 0}, "on_each_pair's_order": {"agree": 1, "disagree": 0}, "mean_difference": -0.03, "mean_absolute_difference_as_percent_of_the_mean_size": 1.7, "mean_absolute_difference_in_changes_between_members_as_percent_of_their_mean_size": 4.1}, "RPBE against HSE06": {"on_each_member's_sign": {"agree": 2, "disagree": 0}, "on_each_pair's_order": {"agree": 1, "disagree": 0}, "mean_difference": -0.24, "mean_absolute_difference_as_percent_of_the_mean_size": 13.4, "mean_absolute_difference_in_changes_between_members_as_percent_of_their_mean_size": 36.7}}}, {"quantity": "the top's height over the separated reactants, with the site neutral, any molecule in the gas and any carrier at the band edge of GaN, in eV", "methods_and_checks": ["Plane-wave PAW DFT, with waves that fade out about a cutoff of 510 eV and end at 561, the one k-point (¼, ¼, ¼) and 0.01 eV of Gaussian smearing. A learned potential proposed each route, and r²SCAN and HSE06 each relaxed its ends and its elastic band, unless a member's note says otherwise. The other hybrids are single points on HSE06's path, and the other functionals on r²SCAN's. Each member has its own lowest route, so the partner atoms can differ, as well as what the series changes. A route has a start and an end. Each is this route's own local minimum, with the reactants or the products side by side, and their lowest form can lie well under it. Against 10 measured activation energies of H₂'s reaction with dangling bonds and of the H's loss, with zero-point terms, HSE06 was 0.35 eV off on average (16% of their size). That missed our marks, but beat predicting no change between like cases. The others' mean misses were: HISS 0.36 eV (17%), r²SCAN 0.39 eV (18%). At the Si and Ge of a channel, its barriers counted from H₂ in the gas were on average 0.33 eV too low (21%), and its energies to free an H atom 0.48 eV too high (18%). Some of the measured barriers count from H₂ dissolved in the oxide, which could move that first error by 0.1 eV (6%) either way. Those are all in Si, SiGe, SiC or SiO₂, and no other material's, passivant's or step's energy was checked."], "members": [{"member": "a dangling bond on Ga, backed by three N, at H165, 0.7 Å into the GaN from interface 1, the Ga face, (0001), of GaN under HfO₂", "note": "In r²SCAN another route's end, with the products placed otherwise, lies 0.35 eV under this one's, so the barrier from there is that much higher.", "HSE06": 2.19, "HISS": 2.54, "r²SCAN": 2.1, "RPBE": 1.73}, {"member": "a dangling bond on N, backed by three Ga, at H166, 1.2 Å into the GaN from interface 2, the N face, (000-1), of GaN under HfO₂", "HSE06": 2.04, "HISS": 2.28, "r²SCAN": 1.94, "RPBE": 1.66}], "agreement": {"margin": 0.05, "all methods": {"on_each_member's_sign": {"agree": 2, "disagree": 0}, "on_each_pair's_order": {"agree": 1, "disagree": 0}}, "HISS against HSE06": {"on_each_member's_sign": {"agree": 2, "disagree": 0}, "on_each_pair's_order": {"agree": 1, "disagree": 0}, "mean_difference": 0.295, "mean_absolute_difference_as_percent_of_the_mean_size": 13.9, "mean_absolute_difference_in_changes_between_members_as_percent_of_their_mean_size": 73.3}, "r²SCAN against HSE06": {"on_each_member's_sign": {"agree": 2, "disagree": 0}, "on_each_pair's_order": {"agree": 1, "disagree": 0}, "mean_difference": -0.095, "mean_absolute_difference_as_percent_of_the_mean_size": 4.5, "mean_absolute_difference_in_changes_between_members_as_percent_of_their_mean_size": 6.7}, "RPBE against HSE06": {"on_each_member's_sign": {"agree": 2, "disagree": 0}, "on_each_pair's_order": {"agree": 1, "disagree": 0}, "mean_difference": -0.42, "mean_absolute_difference_as_percent_of_the_mean_size": 19.9, "mean_absolute_difference_in_changes_between_members_as_percent_of_their_mean_size": 53.3}}}]}